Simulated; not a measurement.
{"film": "Ir", "face": "Ir(111)", "precursor": "Ir(EtCp)(CO)2", "co_reactants": ["O2", "CH3OH"], "abbreviations": {"EtCpH": "1-ethylcyclopentadiene, C7H10", "EtCp": "ethylcyclopentadienyl, C7H9"}, "about": "A calculated cycle of thermal atomic layer deposition (ALD), in growth on one face of the film itself, so it says nothing of nucleation on another material. Its values are calculated, and use a measurement only where they say so. The precursor and the process may never have been tried, and volatility wasn't calculated. * marks an adsorbed species, (g) a gas and (s) a solid. Formulas show which atoms are joined, and no multiple bonds.", "caveat": "In rev-vdW-DF2's tests of this slab with Cl, CO and an adatom, a finer k-mesh than the energies' moved an energy of adsorption by up to 0.02 eV (1.0%), a wider cell (where the site was the same) by 0.05 eV (2.3%), and more held layers by 0.06 eV (2.9%), where the percentages are of those energies' mean size.", "series": ["Thermal ALD on Ir(111) with O2 and then CH3OH, in which the metal's precursor changes", "Thermal ALD on Ir(111) from Ir(EtCp)(CO)2, in which the co-reactant changes", "Thermal ALD from Ir(EtCp)(CO)2 and O2 and then CH3OH, in which the film or its face changes"], "conditions": "Ir(EtCp)(CO)2 at 10 Pa for 2 s, then O2 at 100 Pa for 10 s, then CH3OH at 100 Pa for 10 s, each followed by 5 s in vacuum.", "method": {"slab": "The slab was cut from the crystal at rev-vdW-DF2's lattice (a = 3.859 Å), and is 11.1 Å thick, with its lowest 67% of atoms held.", "dft": "Plane-wave PAW DFT in our DFT code. Each adsorbed fragment and each step was calculated alone on a slab about 11 to 14 Å wide. Learned potentials proposed poses and paths, and rev-vdW-DF2 gave the structures and the adsorbates' harmonic vibrations. r²SCAN+rVV10, optB88-vdW and RPBE are single points on those. optB88-vdW is close kin to rev-vdW-DF2, so their agreement shows little. RPBE has no dispersion, and can leave a molecule unbound on those structures, which acts as a false barrier to its landing, so its kinetics means little for bulky precursors.", "network": "The steps were listed by rule: the loss of each ligand, the scissions of small fragments, chosen transfers of H and of ligands, and the ways to volatile products. A step outside that list may be faster. A metal complex or silane that any of our cycles doses is taken only in the pose in which it lands, even where a step makes it on the face. Some have a form that is lower by 0.2 to about 2 eV, so such a step can be far too slow. A larger ligand breaks down only by the one or two routes that a rough search with the learned potential PET-MAD found easiest, and takes H in one order. That choice matters: for one Ru precursor, adding other cycles' carbon fragments cut the growth 7 to 600 times, and the precursor's own deposition thousands of times.", "rates": "Harmonic transition-state theory, on the adsorbates' own modes less a saddle's lowest, with those under 50 cm⁻¹ raised to that, and ideal gases with their full entropy. There's no tunnelling, and equivalent paths count once. Diffusion and a molecule's landing in its adsorbed state are assumed to have no barrier. An atom joins or leaves a solid, with no barrier, as a bare adatom. On a flat face a lone one usually lies well above the solid, so the last ligand may leave more easily at a real step or island. A metal atom can also do so with one of the face's O, as at a kink, and in a further run with one halogen. Either can give etching, which may or may not be real. Where DFT's layers of a compound film's own elements, or of Al or Zn, gather into islands, atoms also pass straight between those and the solids, which can speed etching as well as growth, though a step's values are a lone adatom's. Other atoms first have to leave theirs.", "simulation": "Our own mean-field rate equations, with 15 sites a nm² and nothing fitted to measurements, ran from the clean face for up to 100 cycles. Residues can go on building up for thousands, so even a growth that isn't marked as still changing may later fall, or stop. By-products never return, one with a metal, Si or B but no C or H leaves no faster than its vapour pressure in that functional allows (where it isn't also a reactant, and the calculated solids and 100 Pa of O2 can make it up; RPBE's is often many powers of ten above the others', and can give false etching), and the face keeps its structure. In a cycle, residues stay on top and block the face, and a solid that their chemical potentials favour is only noted. The precursor was also run by itself, on the steps that all its cycles on this face share, and once more with its metal's carbides, nitrides, oxides and phosphides free to grow and one atomic layer of the film within reach. Any carbon of its own can also become graphite, with no barrier, in a third such run, and in no other. In those three its own O, and its N except on a nitride, are crowded as its other fragments are. No other solid has a surface of its own, so the model can miss the growth of an oxide that ends a real window. The cycles ended sooner only where they repeated exactly, or were very slow to integrate. Any others are marked as still changing if their deposit varied by over 5% plus 0.005 atoms a nm² in the last 30, unless they swing. A swing's mean can depend on the time steps. Bare foreign adatoms that are under 1e-20 a site name no solid, unless the face also holds islands of them, or bare carbon chains.", "crowding": "A fragment's binding weakens as in DFT's layers of it, or of one with the same two or more atoms other than H, and steeply beyond the densest, which a small cell can make too sharp for a large ligand. Any other, and NH3, is raised by the layer's spreading pressure times its van der Waals footprint, and if it's volatile by at most its binding. Any attraction in DFT's layers is left out, unless single atoms gather into islands. A gas with a calculated vapour pressure counts as volatile above 1e-4 Pa, a sharp switch that can itself start or stop the growth. Only this cycle's own layers lend their curves, so another cycle on this face may crowd the same fragment differently. A molecule that may lie on top of the layer takes almost no room, so one that evaporates slowly can pile up past a layer. A metal complex's saddle is raised as its reactants are, and any other by the mean of its two sides. There are no hydrogen bonds between unlike species, so NH3 and H2O are hindered too much. In 5678 of our rev-vdW-DF2 calculations of a fragment or a saddle in a layer of another, made after this rule was chosen, the mean rise was 0.52 eV, and 0.80 eV by this rule, whose mean error was 0.50 eV (77% of the rises' mean size). 40% of those layers were of O, CO, Cl or F, and 75% on pure metals. A full layer can jam, since a step's products need their whole size in it, which can give a false lack of growth. Growth can be very sensitive to those sizes: making one residue 7% smaller cut one cycle's a hundredfold, and giving fragments that differ only in H their own sizes, in place of one, moved some onsets by over 200 K, in several functionals alike. The model also assumes that H crowds only H, that bare metal atoms crowd only each other, that a co-reactant's own O, N, halogen, Si, B, Al or Zn species crowd only each other (but for O beside a halide or oxide precursor), and that all the rest crowd each other. In DFT's layers those groups do crowd each other. The assumption stands in for a real layer's defects and for reactions on top of it, so the groups' amounts can add up to more than a real face holds. One further run has a single group. Where a layer was calculated in two cells, and its lone fragment binds more strongly in the wider one than in the narrower, that gain counts as part of the crowding here, also for the fragments that take its curve, and so isn't in the printed steps."}, "checks_against_measurements": ["This model missed our pass mark against published processes (70% of each outcome right, and temperatures within 50 K, better than guessing their median and 75% in order). So did an earlier version, whose cases guided its changes. It ran at its own doses, on flat faces, and is fitted to no case, but wasn't built blind to any. Growth counted, self-limited or not, at any temperature that the paper tried, unless one foreign solid stayed favoured. The figures are rev-vdW-DF2's. Its new cases are too few for a pass. Of 6 processes that grew the metal, it grew it in 3, but all of those are just old cases with one more dose. In 6 that grew an oxide or a nitride, it grew no metal, but nothing else either. For 7 precursors, its temperatures of decomposition were a mean 219 K from the published ones (42% of the absolute temperature; +162 K with its sign), or 120 K (23%; +40 K) if their carbon can become graphite, against 85 K for guessing their median. Many of the published ones are only upper bounds, and one is disputed. On the old cases, which are no test of the changes, it grew the metal in 19 of the 24 that did (RPBE in 4, and rev-vdW-DF2 in 2 if every adsorbate crowds every other), and wrongly in 3 of the 11 that didn't. It was off by 78 K (16%; +58 K) in 18 lowest reported temperatures of growth, against 47 K for guessing, and by 267 K (50%; +255 K) in 8 of decomposition, or 126 K (24%; +37 K) with graphite, against 86 K. Temperatures outside 50 to 650 °C count as those ends, and without graphite 9 of the 15 precursors didn't decompose below 650 °C. Most of the processes that grew the metal burn the ligands of Ru, Rh or Ir, and none confirms the model's growth from a chloride, or of a silicide or an aluminide.", "Against the tabulated enthalpies of 26 whole reactions of 12 precursors (halides, carbonyls and RuO₄), for each molecule of precursor, the mean absolute error was 1.57 eV (47% of the mean size) in rev-vdW-DF2, 1.59 (47%) in r²SCAN+rVV10, 1.94 (57%) in optB88-vdW and 1.76 (52%) in RPBE. Every one was too far uphill in every method, so the methods' spread doesn't show this error. VASP repeated three of them in all but RPBE, and was a further 0.05 to 0.36 eV uphill (2% to 13% of the error). In rev-vdW-DF2, 93 differences between them of over 0.3 eV (5.1 on average) were 15% off, and 95% had the right sign. So rev-vdW-DF2 missed our pass mark (0.5 eV and 15%). For 3 that burn two precursors' ligands, the mean absolute error was 5.53 eV (8.9% of the mean size) in rev-vdW-DF2, 4.46 (7.1%) in r²SCAN+rVV10, 5.67 (9.1%) in optB88-vdW and 4.88 (7.8%) in RPBE. So rev-vdW-DF2 missed our pass mark (the same).", "Against 15 barriers of small molecules on Ru, Rh, Ir and NiAl, derived from measurements (three are those of functionals that match molecular beams, one of them RPBE), the mean absolute error was 0.41 eV (46% of the mean size) in rev-vdW-DF2, 0.50 (55%) in r²SCAN+rVV10, 0.35 (39%) in optB88-vdW and 0.16 (18%) in RPBE. On average rev-vdW-DF2 put the 7 from the gas 0.56 eV (77%) too low, the 5 splittings on the surface 0.29 eV (31%) too low and the 3 recombinations 0.28 eV (22%) too high. In rev-vdW-DF2, 29 differences between them of over 0.2 eV (0.87 on average) were 58% off, and 86% had the right sign. So rev-vdW-DF2 missed our pass mark (0.2 eV and 25%, with differences under 50% off and 85% right in sign). RPBE met it. Trends between faces are barely tested. No measured case had a halogen, a precursor or a large ligand, or was on Mo or a silicide.", "Against 9 binding energies of H, O and small molecules on Ru, Rh and Ir, derived from measurements, the mean absolute error was 0.33 eV (29% of the mean size) in rev-vdW-DF2, 0.49 (43%) in r²SCAN+rVV10, 0.33 (29%) in optB88-vdW and 0.29 (25%) in RPBE. In rev-vdW-DF2, all of them were too strong. RPBE's error is mostly that of NH₃ and two alkanes, which it binds too weakly or not at all. In rev-vdW-DF2, 7 differences between them of over 0.2 eV (0.61 on average) were 25% off, and 100% had the right sign. So rev-vdW-DF2 missed our pass mark (0.2 eV and 25%, with differences under 50% off and 85% right in sign). Trends between faces are barely tested. No measured case had a halogen, a precursor or a large ligand, or was on Mo or a compound."], "this_network": {"fragments": 95, "steps": {"with a saddle": 159, "with no saddle on their lowest proposed path": 1, "with an estimated top": 3, "left out for want of a value": 1}, "layers": 11, "left_out": ["CH3CH* + O* → CH3C* + OH*"]}, "how_steps_are_given": "Each functional's list is the reaction energy and the barrier (electronic, in eV), and log10 of the rate constant per second at 200, 300 and 400 °C. All are for the bare face, and count from reactants that lie apart, so crowding changes them. A rate is the constant times each reactant's coverage, and a landing's is for one site at its dose's pressure. The bonds and the prefactor are rev-vdW-DF2's, and the prefactor goes with the electronic barrier at 300 °C. The lists of fastest steps rank only scissions, chosen transfers and desorption, and not additions or most other reverse steps, which may be faster.", "cycle": {"simulation": "rev-vdW-DF2's at 375 °C", "outcome": "growth; the deposit rises steeply with a longer dose of Ir(EtCp)(CO)2, to several layers", "its last cycle's balance for each Ir atom, to two figures, without traces but with side reactions, which an endless supply of gas can make huge": "1.2 Ir(EtCp)(CO)2(g) + 48 CH3OH(g) + 3.5 O2(g) → Ir(s) + 0.22 IrO3(g) + 1.2 cyclo[C(CHCH3)CHCHCHCH](g) + 4.7 CO2(g) + 4.8 HCHO(g) + 41 CO(g) + 89 H2(g) + 1.5 H2O(g)", "route": "One closed route along that cycle's net flows, for one unit of Ir. Others run beside it, so its net reaction needn't be the balance. On balance this route takes up no O2 and CH3OH.", "net": {"reaction": "Ir(EtCp)(CO)2(g) → Ir(s) + cyclo[C(CHCH3)CHCHCHCH](g) + 2 CO(g) + 1/2 H2(g)", "electronic energy, and free energy at 200, 300 and 400 °C with each gas at 1 bar, in eV": {"rev-vdW-DF2": [2.37, 0.34, -0.03, -0.39], "r²SCAN+rVV10": [2.62, 0.59, 0.22, -0.14], "optB88-vdW": [2.28, 0.25, -0.11, -0.48], "RPBE": [2.29, 0.26, -0.11, -0.47]}, "agreement": "The functionals disagree on the sign at 300 °C, where they differ by up to 0.33 eV, or 281% of its mean size.", "by_other_methods": {"about": "Enthalpy at 298 K, partly from measurement. The gases and the solid's free atoms are in each method, in Gaussians, with rev-vdW-DF2's vibrations. The atoms condense by their elements' measured enthalpies of sublimation (CRC Handbook, 2000), and a compound forms from its elements in rev-vdW-DF2. It has no spin–orbit coupling, whose lowering of a heavy atom would put deposition further downhill. No rate or simulation uses it. Against the tabulated enthalpies of 12 reductions of gaseous halides and oxides by H₂, the mean absolute error was 0.46 eV (20% of the mean size) in ωB97M-V, 0.55 (23%) in ωB97M(2) and 0.35 (15%) in CCSD(T). So ωB97M-V missed our pass mark (0.5 eV and 15%). On the 26 reactions by which the slabs' methods were checked, the mean absolute error was 0.72 eV (21% of the mean size) in ωB97M-V, 0.85 (25%) in ωB97M(2) and 0.32 (9.4%) in CCSD(T). On the 3 that burn ligands, the mean absolute error was 1.68 eV (2.7% of the mean size) in ωB97M-V, 1.68 (2.7%) in ωB97M(2) and 0.32 (2.1%) in CCSD(T) (on the 1 that gave a value). No scored case had Rh or Ir.", "enthalpy_at_25_°C_eV": {"CCSD(T)": 2.09, "ωB97M-V": 1.91, "ωB97M(2)": 2.76}}}, "doses": [{"dose": "Ir(EtCp)(CO)2", "sum": "Ir(EtCp)(CO)2(g) → Ir(s) + cyclo[C(CHCH3)CHCHCHCH](g) + 2 CO(g) + 1/2 H2(g)", "steps": [{"step": "Ir(EtCp)(CO)2(g) → Ir(EtCp)(CO)2*", "rev-vdW-DF2": [-3.63, 0.0, 3.6, 3.6, 3.6], "r²SCAN+rVV10": [-4.21, 0.0, 3.6, 3.6, 3.6], "optB88-vdW": [-3.58, 0.0, 3.6, 3.6, 3.6], "RPBE": [-1.08, 0.0, 3.6, 3.6, 3.6]}, {"step": "Ir(EtCp)(CO)2* → Ir(EtCp)(CO)* + CO*", "rev-vdW-DF2": [-0.57, 0.19, 10.5, 10.9, 11.3], "r²SCAN+rVV10": [-0.64, 0.17, 10.7, 11.2, 11.4], "optB88-vdW": [-0.61, 0.15, 11.0, 11.3, 11.6], "RPBE": [-1.18, 0.0, 13.0, 13.1, 13.1], "bonds_at_the_saddle": "Ir–C 2.38 Å", "log10_prefactor": 12.6}, {"step": "Ir(EtCp)(CO)* → Ir(EtCp)* + CO*", "rev-vdW-DF2": [-0.27, 0.07, 12.0, 12.1, 12.2], "r²SCAN+rVV10": [-0.31, 0.04, 12.3, 12.3, 12.4], "optB88-vdW": [-0.29, 0.05, 12.1, 12.2, 12.3], "RPBE": [-0.48, 0.05, 12.2, 12.3, 12.3], "bonds_at_the_saddle": "Ir–C 2.48 Å", "log10_prefactor": 12.7}, {"step": "Ir(EtCp)* → Ir(cyclo[C(CHCH3)CHCHCHCH])* + H*", "rev-vdW-DF2": [0.16, 0.78, 5.8, 7.0, 7.9], "r²SCAN+rVV10": [0.04, 0.83, 5.3, 6.6, 7.5], "optB88-vdW": [0.23, 0.81, 5.5, 6.8, 7.7], "RPBE": [0.61, 0.95, 4.0, 5.5, 6.6], "bonds_at_the_saddle": "C–H 1.87 Å", "log10_prefactor": 13.9}, {"step": "Ir(cyclo[C(CHCH3)CHCHCHCH])* → Ir* + cyclo[C(CHCH3)CHCHCHCH]*", "rev-vdW-DF2": [-0.03, 0.7, 2.7, 4.2], "r²SCAN+rVV10": [-0.05, -0.6, 1.7, 3.3], "optB88-vdW": [0.04, 0.7, 2.7, 4.2], "RPBE": [0.49, 1.71, -5.0, -2.0, 0.2], "bonds_at_the_saddle": "Ir–C 2.68 Å", "log10_prefactor": 13.0}, {"step": "cyclo[C(CHCH3)CHCHCHCH]* → cyclo[C(CHCH3)CHCHCHCH](g)", "rev-vdW-DF2": [3.68, 3.68, -19.0, -12.3, -7.5], "r²SCAN+rVV10": [4.26, 4.26, -25.1, -17.3, -11.8], "optB88-vdW": [3.48, 3.48, -16.8, -10.5, -6.0], "RPBE": [1.67, 1.67, 2.4, 5.4, 7.5], "log10_prefactor": 20.1}, {"step": "CO* → CO(g)", "times": "2", "rev-vdW-DF2": [2.18, 2.18, -6.5, -2.7, 0.0], "r²SCAN+rVV10": [2.43, 2.43, -9.2, -4.8, -1.8], "optB88-vdW": [2.13, 2.13, -6.0, -2.3, 0.4], "RPBE": [1.8, 1.8, -2.5, 0.7, 2.9], "log10_prefactor": 16.5}, {"step": "2 H* → H2*", "times": "1/2", "rev-vdW-DF2": [0.96, 1.01, 4.0, 6.0, 7.3], "r²SCAN+rVV10": [1.18, 1.19, 2.2, 4.4, 6.0], "optB88-vdW": [0.88, 0.95, 4.7, 6.5, 7.8], "RPBE": [0.77, 0.93, 4.9, 6.7, 7.9], "bonds_at_the_saddle": "H–H 0.76 Å", "log10_prefactor": 14.9}, {"step": "H2* → H2(g)", "times": "1/2", "rev-vdW-DF2": [0.05, 0.05, 11.1, 11.0, 11.0], "r²SCAN+rVV10": [0.06, 0.06, 11.0, 10.9, 10.9], "optB88-vdW": [0.06, 0.06, 11.0, 10.9, 10.9], "RPBE": [-0.02, 0.0, 11.8, 11.6, 11.5], "log10_prefactor": 11.4}, {"step": "Ir* → Ir(s)", "reaction_energy_eV": {"rev-vdW-DF2": -1.83, "r²SCAN+rVV10": -1.93, "optB88-vdW": -1.73, "RPBE": -1.72}}]}]}, "competing_reactions": {"fastest_steps_of_each_reactant_and_ligand": {"Ir(EtCp)(CO)2*": [{"step": "Ir(EtCp)(CO)2* → Ir(EtCp)(CO)* + CO*", "values": "as above"}, {"step": "Ir(EtCp)(CO)2* → Ir(CO)2* + (EtCp)*", "rev-vdW-DF2": [-0.22, 0.39, 9.1, 9.9, 10.4], "r²SCAN+rVV10": [-0.24, 0.41, 9.0, 9.7, 10.2], "optB88-vdW": [-0.21, 0.43, 8.7, 9.5, 10.0], "RPBE": [-0.48, 0.29, 10.2, 10.7, 11.1], "bonds_at_the_saddle": "Ir–C 2.39 Å", "log10_prefactor": 13.3}, {"step": "Ir(EtCp)(CO)2* → Ir(cyclo[C(CHCH3)CHCHCHCH])(CO)2* + H*", "rev-vdW-DF2": [-0.65, 0.57, 8.7, 9.5, 10.0], "r²SCAN+rVV10": [-0.85, 0.61, 8.2, 9.1, 9.7], "optB88-vdW": [-0.53, 0.59, 8.5, 9.3, 9.9], "RPBE": [-0.44, 0.62, 8.2, 9.0, 9.7], "bonds_at_the_saddle": "C–H 1.59 Å", "log10_prefactor": 14.5}, {"step": "Ir(EtCp)(CO)2* → Ir(EtCp)(CO)2(g)", "rev-vdW-DF2": [3.63, 3.63, -19.4, -12.6, -7.9], "r²SCAN+rVV10": [4.21, 4.21, -25.5, -17.7, -12.2], "optB88-vdW": [3.58, 3.58, -18.7, -12.1, -7.4], "RPBE": [1.08, 1.08, 7.8, 9.8, 11.2], "log10_prefactor": 19.4}], "O2*": [{"step": "O2* → 2 O*", "rev-vdW-DF2": [-2.37, 0.13, 11.9, 12.1, 12.3], "r²SCAN+rVV10": [-2.57, 0.22, 10.9, 11.3, 11.6], "optB88-vdW": [-2.37, 0.1, 12.2, 12.4, 12.5], "RPBE": [-2.16, 0.13, 11.8, 12.1, 12.2], "bonds_at_the_saddle": "O–O 1.68 Å", "log10_prefactor": 13.2}, {"step": "O2* → O2(g)", "rev-vdW-DF2": [1.59, 1.59, 0.3, 3.2, 5.1], "r²SCAN+rVV10": [1.55, 1.55, 0.8, 3.6, 5.5], "optB88-vdW": [1.61, 1.61, 0.2, 3.0, 5.0], "RPBE": [0.87, 0.87, 8.0, 9.5, 10.5], "log10_prefactor": 17.2}], "CH3OH*": [{"step": "CH3OH* → CH3OH(g)", "rev-vdW-DF2": [0.71, 0.71, 9.6, 10.7, 11.4], "r²SCAN+rVV10": [0.9, 0.9, 7.5, 9.0, 10.0], "optB88-vdW": [0.73, 0.73, 9.4, 10.5, 11.3], "RPBE": [0.04, 0.04, 13.0, 13.1, 13.1], "log10_prefactor": 16.9}, {"step": "CH3OH* → CH2OH* + H*", "rev-vdW-DF2": [-0.22, 0.72, 6.8, 7.9, 8.7], "r²SCAN+rVV10": [-0.32, 0.75, 6.5, 7.7, 8.5], "optB88-vdW": [-0.16, 0.81, 5.9, 7.1, 8.1], "RPBE": [-0.01, 0.75, 6.5, 7.7, 8.5], "bonds_at_the_saddle": "C–H 1.53 Å", "log10_prefactor": 14.3}, {"step": "CH3OH* → CH3O* + H*", "rev-vdW-DF2": [0.16, 0.7, 6.9, 7.8, 8.5], "r²SCAN+rVV10": [0.09, 0.77, 6.2, 7.2, 8.0], "optB88-vdW": [0.17, 0.73, 6.6, 7.6, 8.3], "RPBE": [0.36, 0.81, 5.7, 6.9, 7.7], "bonds_at_the_saddle": "O–H 1.46 Å", "log10_prefactor": 14.0}], "(EtCp)*": [{"step": "(EtCp)* → cyclo[C(CHCH3)CHCHCHCH]* + H*", "rev-vdW-DF2": [-0.56, 0.42, 9.7, 10.3, 10.8], "r²SCAN+rVV10": [-0.69, 0.35, 10.5, 10.9, 11.3], "optB88-vdW": [-0.5, 0.51, 8.7, 9.5, 10.0], "RPBE": [-0.36, 0.56, 8.2, 9.0, 9.7], "bonds_at_the_saddle": "C–H 1.39 Å", "log10_prefactor": 14.0}, {"step": "(EtCp)* + O* → cyclo[C(CHCH3)CHCHCHCH]* + OH*", "rev-vdW-DF2": [-0.3, 1.06, 3.0, 4.8, 6.0], "r²SCAN+rVV10": [-0.4, 1.13, 2.3, 4.2, 5.5], "optB88-vdW": [-0.25, 1.07, 3.0, 4.7, 6.0], "RPBE": [-0.16, 1.02, 3.4, 5.1, 6.3], "bonds_at_the_saddle": "C–H 1.43 Å, H–O 1.15 Å", "log10_prefactor": 14.1}], "CO*": [{"step": "CO* → CO(g)", "values": "as above"}, {"step": "CO* → C* + O*", "rev-vdW-DF2": [1.25, 3.12, -20.5, -14.8, -10.8], "r²SCAN+rVV10": [1.18, 3.24, -21.8, -15.9, -11.8], "optB88-vdW": [1.36, 3.23, -21.7, -15.8, -11.7], "RPBE": [1.66, 3.49, -24.5, -18.1, -13.6], "bonds_at_the_saddle": "C–O 1.82 Å", "log10_prefactor": 12.6}]}, "the_precursor_alone": {"about": "One dose and purge of the precursor on the clean face at 400 °C, in rev-vdW-DF2's simulation.", "gases_given_off_less_taken_up_per_nm2": {"CO(g)": 47, "Ir(EtCp)(CO)2(g)": -23, "cyclo[C(CHCH3)CHCHCHCH](g)": 20, "H2(g)": 19, "C2H2(g)": 0.14}, "left_on_each_nm2": {"CCHCHCCHC*": 2.3, "CCHCHC(C)CHC*": 1.0}, "one_of_its_routes": "Ir(EtCp)(CO)2(g) → Ir(s) + cyclo[C(CHCH3)CHCHCHCH](g) + 2 CO(g) + 1/2 H2(g)", "steps": [{"step": "Ir(EtCp)(CO)2(g) → Ir(EtCp)(CO)2*", "values": "as above"}, {"step": "Ir(EtCp)(CO)2* → Ir(EtCp)(CO)* + CO*", "values": "as above"}, {"step": "Ir(EtCp)(CO)* → Ir(EtCp)* + CO*", "values": "as above"}, {"step": "Ir(EtCp)* → Ir(cyclo[C(CHCH3)CHCHCHCH])* + H*", "values": "as above"}, {"step": "Ir(cyclo[C(CHCH3)CHCHCHCH])* → Ir* + cyclo[C(CHCH3)CHCHCHCH]*", "values": "as above"}, {"step": "cyclo[C(CHCH3)CHCHCHCH]* → cyclo[C(CHCH3)CHCHCHCH](g)", "values": "as above"}, {"step": "CO* → CO(g)", "times": "2", "values": "as above"}, {"step": "2 H* → H2*", "times": "1/2", "values": "as above"}, {"step": "H2* → H2(g)", "times": "1/2", "values": "as above"}, {"step": "Ir* → Ir(s)", "values": "as above"}]}, "by_thermodynamics": {"about": "Each reactant's most favourable overall reaction by itself or with the film, whatever its rate, among the calculated solids and this network's gases, by rev-vdW-DF2's free energy at 300 °C.", "Ir(EtCp)(CO)2": {"reaction": "Ir(EtCp)(CO)2(g) → Ir(s) + 23/4 C(s) + CO2(g) + 9/4 CH4(g)", "electronic energy, and free energy at 200, 300 and 400 °C with each gas at 1 bar, in eV": {"rev-vdW-DF2": [-3.76, -4.97, -5.19, -5.4], "r²SCAN+rVV10": [-3.87, -5.07, -5.3, -5.51], "optB88-vdW": [-3.78, -4.99, -5.21, -5.42], "RPBE": [-2.79, -4.0, -4.22, -4.43]}}, "O2": {"reaction": "Ir(s) + O2(g) → IrO2(s)", "electronic energy, and free energy at 200, 300 and 400 °C with each gas at 1 bar, in eV": {"rev-vdW-DF2": [-2.81, -1.81, -1.61, -1.41], "r²SCAN+rVV10": [-2.98, -1.98, -1.78, -1.58], "optB88-vdW": [-3.06, -2.06, -1.87, -1.67], "RPBE": [-1.8, -0.8, -0.61, -0.41]}, "agreement": "The functionals agree on the sign at 300 °C, where they differ by up to 1.26 eV, or 86% of its mean size."}, "CH3OH": {"reaction": "CH3OH(g) → 1/4 CO2(g) + 3/4 CH4(g) + 1/2 H2O(g)", "electronic energy, and free energy at 200, 300 and 400 °C with each gas at 1 bar, in eV": {"rev-vdW-DF2": [-0.68, -0.99, -1.04, -1.09], "r²SCAN+rVV10": [-0.7, -1.01, -1.06, -1.11], "optB88-vdW": [-0.68, -0.99, -1.04, -1.1], "RPBE": [-0.78, -1.09, -1.15, -1.2]}, "agreement": "The functionals agree on the sign at 300 °C, where they differ by up to 0.11 eV, or 10% of its mean size."}}, "decomposition_in_the_gas": {"method": "Single points in Gaussian bases in our DFT code, on PBE0-D3(BJ) structures, for the single steps that a search with the learned potential OrbMol-v2 found likeliest. Saddles have transition-state theory's rates, and bonds that break without one a ceiling, from rejoining at every collision. The rates are for 10 Pa of the vapour in 100 Pa of N2, and are forward ones alone, so less is lost where the products rejoin. Surfaces, chains and routes of several steps aren't counted, and can be far faster. Against 5 measured rates of silanes' and aluminium alkyls' eliminations at high pressure, the rates were off by a mean factor of 18.1 in ωB97M-V, 19.8 in PBE0-D3(BJ) and 86.0 in r²SCAN-D4. As free-energy barriers, in ωB97M-V, 8 differences between them of over 0.2 eV (0.68 on average) were 29% off, and 100% had the right sign. So ωB97M-V missed our pass mark (tenfold, with differences under 50% off and 85% right in sign). No transition metal's rate was checked, nor the slowing at low pressure. These rates aren't in the simulation.", "Ir(EtCp)(CO)2": {"fastest_at_400_°C": "Ir(EtCp)(CO)2 → Ir(EtCp)(CO) + CO", "doubts": ["Some of these results are doubtful; see the notes after them."], "log10 of a ceiling on the calculated channels' forward rate per second at 200, 300 and 400 °C": {"ωB97M-V": [-11.0, -5.8, -2.2], "PBE0-D3(BJ)": [-13.9, -8.2, -4.2], "r²SCAN-D4": [-14.0, -8.2, -4.2], "ωB97M(2)": [-13.7, -8.0, -4.0], "CCSD(T)": [-12.3, -6.9, -3.1]}, "notes_on_the_results": {"doubts": ["The fastest channel, Ir(EtCp)(CO)2 → Ir(EtCp)(CO) + CO, needs a change of spin, so its real rate may be lower by many powers of ten."]}}, "O2": {"fastest_at_400_°C": "O2 → 2 O", "log10 of a ceiling on the calculated channels' forward rate per second at 200, 300 and 400 °C": {"ωB97M-V": [-48.3, -38.7, -32.0], "PBE0-D3(BJ)": [-49.1, -39.4, -32.5], "r²SCAN-D4": [-51.4, -41.2, -34.1], "ωB97M(2)": [-47.9, -38.4, -31.7], "CCSD(T)": [-45.8, -36.6, -30.2]}}, "CH3OH": {"fastest_at_400_°C": "CH3OH → CH3 + OH", "log10 of a ceiling on the calculated channels' forward rate per second at 200, 300 and 400 °C": {"ωB97M-V": [-27.2, -20.1, -15.0], "PBE0-D3(BJ)": [-26.3, -19.3, -14.4], "r²SCAN-D4": [-24.5, -17.9, -13.2], "ωB97M(2)": [-27.5, -20.3, -15.2], "CCSD(T)": [-26.8, -19.7, -14.8]}}}}, "simulated_growth": {"about": "Simulated every 25 °C. Growth is the metal's atoms a nm² in the last cycle, and counts from 0.15. It's unlimited, as in chemical vapour deposition, if it's over 30 or if a dose of the precursor by itself still deposits over a quarter as much after 200 to 1,900 s of it, on the shared steps, which lack any traps or routes that this cycle's add. That deposit may then still be changing, by tenfold or more. What one reactant deposits otherwise is named at about that share, and etching is a net loss of the metal. Such rates assume an endless supply of gas. Self-limited growth needn't be saturated, since the cycle may clear the residues that stop a reactant by itself. A window is where growth is self-limited, the metal's share of the deposit is within 9 at.% of the film's, the precursor doesn't go on depositing with its residues, and no foreign solid is named. One is named only if it's favoured at the end of every dose (in unlimited growth, of the precursor's), among the elements and the incomplete set of compounds, nearly all binary, that were calculated. The face also has to hold over one atom a nm² of each of its foreign elements, even if only in whole ligands, so a solid may be favoured within a window too. Of several, the one that gains most for each of its atoms is named, though another may be more stable. Wherever growth passed those tests as self-limited, up to five cycles were also run with the precursor's dose 100 times as long, and likewise with that of any co-reactant with Al or Zn. The precursor's part of a deposit is its metal, and that co-reactant's is all the rest. Unless that part was then under 4.5 atoms a nm², or under 7.5 times the usual growth, whole runs followed with the dose 10 and 100 times as long, and one that swings gives its mean. A rise from one length to the next is steep if each usual dose's length adds over 0.15 atoms a nm², and over a quarter of the usual growth. Growth doesn't count as self-limited where that part passes 45 atoms a nm² (80 for the precursor on a metal, with a co-reactant of Si or B, or with one of Al or Zn where the precursor alone deposits under 0.15) with or after a steep rise, even if it then levels off. Where the hundredfold dose gave under 45, but over 13.5 and over 22.5 times the usual growth, a dose 1,000 times as long was run too, which counts only if its own rise is steep. All those runs start from the clean face, which a longer dose can poison sooner, so a rise can be missed. The amounts are given up to 400 °C, and not for the further runs. All four functionals put every checked deposition from a halide, a carbonyl or RuO4 too far uphill, by about half of its enthalpy's mean size, so a lack of growth, or etching, may be false even where they agree.", "doubt": "As the precursor lands, a ligand already lets go of much of its hold on the metal, so its binding includes that, and its first barriers aren't those of the whole molecule. Whether a search finds such a form is partly chance, and can make similar precursors' binding differ by over 2 eV. The precursor's carbon has no sink in the model's main runs, so any that stays shuts the face, and limits the growth by assumption. A lack of deposition by the precursor alone, or a window's upper end, is therefore no sign that it's stable. In the other limit, if its carbon can also become graphite with no barrier, which may be too easy, the precursor alone first goes on depositing at 225 °C in rev-vdW-DF2. Only bare C atoms and chains become graphite, so any other fragments can jam the face, and delay that by over 100 K. IrO2 or IrO3 leaves as fast as its vapour pressure in the model allows at 325 to 650 °C in rev-vdW-DF2; 500 to 650 °C in r²SCAN+rVV10; 350 to 650 °C in optB88-vdW. That rate is an upper bound, and the pressure can be several powers of ten off, so any etching, onset or end of growth there is unsure. Up to 400 °C the film is etched as IrO3 in only some functionals (50 to 400 °C in RPBE), so that may be their error. At 50 °C that gas's vapour pressure is about 1e-21 Pa in rev-vdW-DF2, 1e-30 Pa in r²SCAN+rVV10, 1e-22 Pa in optB88-vdW and 1e2 Pa in RPBE.", "rev-vdW-DF2": {"outcomes": {"50 to 175 °C": "no growth of Ir, with solid C favoured", "200 to 300 °C": "self-limited growth, with solid C favoured", "325 to 400 °C": "growth; the deposit rises steeply with a longer dose of Ir(EtCp)(CO)2, to several layers", "425 to 650 °C": "etching"}, "°C": [100, 150, 200, 250, 300, 350, 400], "Ir in a cycle": [0, 0.0073, 0.35, 2.3, 4.9, 9.9, 3.8], "Ir from the precursor alone, with no sink for its carbon": [0, 0.0062, 0.027, 0.28, 0.052, 0, 0], "Ir from the precursor alone, if its residues can form solids, and its carbon graphite, with no barrier": [0, 0.0062, 0.029, 0.74, 1.4, 2.1, 43], "atoms a nm² in a cycle with longer doses of Ir(EtCp)(CO)2": {"200 °C, where a longer dose's amounts are still changing": {"times as long": [1, 10, 100], "Ir": [0.35, 1.2, 4.5]}, "225 °C, where a longer dose's amounts are still changing": {"times as long": [1, 10, 100], "Ir": [1.3, 3.4, 6.5]}, "250 °C, where a longer dose's amounts are still changing": {"times as long": [1, 10, 100], "Ir": [2.3, 5.0, 8.4]}, "275 °C, where a longer dose's amounts are still changing": {"times as long": [1, 10, 100], "Ir": [3.7, 9.6, 19]}, "300 °C, where a longer dose's amounts are still changing": {"times as long": [1, 10, 100], "Ir": [4.9, 3.1, 13]}, "325 °C": {"times as long": [1, 10, 100], "Ir": [11, 53, 280]}, "350 °C": {"times as long": [1, 10, 100], "Ir": [9.9, 51, 200]}, "375 °C": {"times as long": [1, 10, 100], "Ir": [8.7, 48, 180]}, "400 °C": {"times as long": [1, 10, 100], "Ir": [3.8, 40, 160]}}, "still_changing_in_the_last_cycle": "225 to 275 °C", "C left in broken ligands by its first dose": [13, 20, 20, 20, 20, 20, 21], "at_175_°C_where_the_cycles_give_no_growth": {"left_on_each_nm2": {"O*": 11, "CCHCHC(C)CHC*": 2.4, "CCHCHCHCCHC*": 0.49}, "most_limiting_step": "IrO(EtCp)* → IrO* + (EtCp)*, in the dose and purge of Ir(EtCp)(CO)2. Its barrier on the bare face is 1.10 eV. Made ten times faster both ways, it raises the growth a few cycles later from 0.042 to 0.26, the most of 16 tried that pile up no residue. Over the last 20 of 200 more cycles the mean growth is 0.067 with that haste, and 0.035 without."}}, "r²SCAN+rVV10": {"outcomes": {"50 to 250 °C": "no growth of Ir, with solid C favoured", "275 to 300 °C": "self-limited growth, with solid C favoured", "325 to 500 °C": "self-limited growth", "525 to 575 °C": "growth; the deposit rises steeply with a longer dose of Ir(EtCp)(CO)2, to several layers", "600 to 650 °C": "etching"}, "°C": [100, 150, 200, 250, 300, 350, 400], "Ir in a cycle": [0, 0, 0.0057, 0.11, 0.2, 6.5, 5.2], "Ir from the precursor alone, with no sink for its carbon": [0.0088, 0, 0, 0.018, 0.029, 0.014, 0], "Ir from the precursor alone, if its residues can form solids, and its carbon graphite, with no barrier": [0.0088, 0, 0, 0.03, 0.16, 8.4, 0.91], "atoms a nm² in a cycle with longer doses of Ir(EtCp)(CO)2": {"275 °C, where a longer dose's amounts are still changing": {"times as long": [1, 10, 100], "Ir": [0.21, 0.58, 0.91]}, "300 °C": {"times as long": [1, 10, 100], "Ir": [0.2, 0.42, 0.91]}, "325 °C": {"times as long": [1, 10, 100], "Ir": [3.2, 12, 40]}}, "still_changing_in_the_last_cycle": "275 to 300 °C", "C left in broken ligands by its first dose": [13, 15, 20, 20, 20, 20, 21], "at_250_°C_where_the_cycles_give_no_growth": {"left_on_each_nm2": {"O*": 11, "CCHCHCCHC*": 1.8, "CCHCHC(C)CHC*": 0.97, "CCHCHCHCCHC*": 0.5}, "most_limiting_step": "Ir(cyclo[C(CHCH3)CHCHCHCH])* → Ir* + cyclo[C(CHCH3)CHCHCHCH]*, in the dose and purge of Ir(EtCp)(CO)2. Made ten times faster both ways, it raises the growth a few cycles later from 0.11 to 0.2, the most of 21 tried that pile up no residue. Over the last 20 of 200 more cycles the mean growth is 0.13 with that haste, and 0.076 without. It makes a bare adatom, which real growth may not need."}}, "optB88-vdW": {"°C": [100, 150, 200, 250, 300, 350, 400], "Ir in a cycle": [0.06, 0.21, 1.7, 8.8, 39, 110, 140], "Ir from the precursor alone, with no sink for its carbon": [0.026, 0.037, 0.37, 3.9, 9.9, 0, 0], "Ir from the precursor alone, if its residues can form solids, and its carbon graphite, with no barrier": [0.026, 0.037, 0.37, 4.9, 18, 210, 350], "atoms a nm² in a cycle with longer doses of Ir(EtCp)(CO)2": {"175 °C, where a longer dose's amounts are still changing": {"times as long": [1, 10, 100], "Ir": [0.7, 2.1, 8.4]}, "200 °C, where a longer dose's amounts are still changing": {"times as long": [1, 10, 100], "Ir": [1.7, 6.4, 21]}}, "still_changing_in_the_last_cycle": "150 and 225 to 275 °C", "C left in broken ligands by its first dose": [11, 17, 19, 19, 19, 20, 21], "at_125_°C_where_the_cycles_give_no_growth": {"left_on_each_nm2": {"O*": 9.8, "CCHCHC(C)CHC*": 2.7, "IrO3*": 0.36, "CCHCHCHCCHC*": 0.078}, "most_limiting_step": "IrO(EtCp)* → IrO* + (EtCp)*, in the dose and purge of Ir(EtCp)(CO)2. Made ten times faster both ways, it raises the growth a few cycles later from 0.084 to 0.27, the most of 11 tried that pile up no residue. Over the last 20 of 200 more cycles the mean growth is 0.18 with that haste, and 0.055 without."}}, "RPBE": {"outcomes": {"50 to 350 °C": "etching, with solid C favoured", "375 to 650 °C": "etching"}, "°C": [100, 150, 200, 250, 300, 350, 400], "Ir in a cycle": [-40, -280, -1300, -4600, -12000, -26000, -49000], "Ir from the precursor alone, with no sink for its carbon": [0, 0, 0, 0, 0.078, 4.4], "Ir from the precursor alone, if its residues can form solids, and its carbon graphite, with no barrier": [0, 0, 0, 0, 0.078, 6.2], "C left in broken ligands by its first dose": [0, 0.056, 0.37, 1.6, 5.1, 6.5, 1.2]}, "rev-vdW-DF2, if every adsorbate crowds every other": {"50 °C": "no growth of Ir, with solid IrO2 favoured", "75 to 225 °C": "no growth of Ir, with solid C favoured", "250 °C": "unlimited growth, with solid C favoured", "275 to 300 °C": "no growth of Ir, with solid C favoured", "325 to 350 °C": "self-limited growth, with solid C favoured", "375 °C": "etching, with solid C favoured", "400 to 425 °C": "growth, with solid C favoured; the deposit rises steeply with a longer dose of Ir(EtCp)(CO)2, to several layers", "450 to 525 °C": "etching, with solid C favoured", "550 to 650 °C": "etching"}}, "one_simulated_cycle": {"about": "Cycle 3 of rev-vdW-DF2's simulation at 375 °C, on each nm². Only the largest amounts are given.", "doses": [{"dose": "Ir(EtCp)(CO)2", "gases_given_off_less_taken_up": {"CO(g)": 21, "Ir(EtCp)(CO)2(g)": -11, "cyclo[C(CHCH3)CHCHCHCH](g)": 10, "H2(g)": 5.5, "CO2(g)": 0.091, "H2O(g)": 0.057, "C2H2(g)": 0.015}, "left_after_its_purge": {"CCHCHCCHC*": 2.6, "CCHCHC(C)CHC*": 0.76, "O*": 0.21}}, {"dose": "O2", "gases_given_off_less_taken_up": {"O2(g)": -30, "CO2(g)": 21, "H2O(g)": 5.1, "IrO3(g)": 1.9}, "left_after_its_purge": {"O*": 7.8}}, {"dose": "CH3OH", "gases_given_off_less_taken_up": {"H2(g)": 780, "CH3OH(g)": -420, "CO(g)": 330, "HCHO(g)": 42, "CO2(g)": 20, "H2O(g)": 8.2}, "left_after_its_purge": {"CCHCHCCHC*": 2.3, "CCHCHC(C)CHC*": 0.92, "O*": 0.36, "CCHCHC*": 0.094}}]}, "simulated_window_up_to_400_°C": {"rev-vdW-DF2": "none", "r²SCAN+rVV10": "325 to 400 °C", "optB88-vdW": "none", "RPBE": "none", "agreement": "The functionals disagree on whether there is one.", "rev-vdW-DF2, if every adsorbate crowds every other": "none", "rev-vdW-DF2, if the steps whose tops weren't found have no barrier": "none", "what the precursor's own deposition leaves of each window if its carbon can also become graphite with no barrier": {"r²SCAN+rVV10": "325 and 400 °C"}, "solids_within_a_cycle": "At 375 °C rev-vdW-DF2 favours solid C after Ir(EtCp)(CO)2, by 0.99 eV an atom; and IrO2 after O2, by 0.36 eV an atom; and C after CH3OH, by 0.78 eV an atom. The model keeps such atoms on top, for another dose to remove, so a real film may be less pure, or that solid.", "self-limited growth, without the window's other conditions": {"rev-vdW-DF2": "200 to 300 °C", "r²SCAN+rVV10": "275 to 400 °C", "optB88-vdW": "150 to 200 °C", "RPBE": "none"}}}